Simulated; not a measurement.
{"formula": "Ca5Al2Si2N8", "space_group": "Pbcn", "property": "band gap under pressure", "method": {"name": "r²SCAN, from cells of slightly less and more volume with the shape and atoms relaxed, at 0 K", "program": "dft", "known_error": "In our tests of r²SCAN on nine mostly stiff crystals without moments, the gap's dE/d ln V was on average 1.0 eV from the measured one and its dE/dP 7 meV per GPa, though a soft crystal's error per GPa can be many times that."}, "notes": ["The remaining notes are on the crystal's structure and ground state.", "The gap in r²SCAN is typically 20 to 30% too narrow, by our tests."], "caution": "Some of these results are doubtful; see the notes after them.", "values": {"gap_slope_with_pressure_meV_per_GPa": 6.6, "gap_slope_with_log_volume_eV": -0.91, "least_direct_gap_slope_with_log_volume_eV": -0.91, "hydrostatic_bulk_modulus_GPa": 137}, "structure": {"cell": {"a": 9.225, "b": 6.141, "c": 15.448}, "sites": [["Ca", "4c", 0, 0.1384, 0.25], ["Ca", "8d", 0.141, 0.1259, 0.5748], ["Ca", "8d", 0.1976, 0.1698, 0.8964], ["Al", "8d", 0.1451, 0.411, 0.737], ["Si", "8d", 0.0065, 0.4064, 0.4294], ["N", "8d", 0.0188, 0.4275, 0.8385], ["N", "8d", 0.0466, 0.1409, 0.4097], ["N", "8d", 0.1409, 0.4858, 0.0052], ["N", "8d", 0.2242, 0.1362, 0.7328]], "relaxed_in": "r²SCAN", "starting_structure": "a calculated one from the Materials Project"}, "ground_state": {"method": "r²SCAN", "program": "dft", "energy_above_hull_meV_per_atom": 0, "band_gap_eV": 3.21, "magnetic_order": "none"}, "notes_on_the_results": {"notes": ["With 2% less and more volume (steps of 0.02 in ln V), and the shape and atoms relaxed, the pressure changes by +2.86 and −2.63 GPa, which is a bulk modulus of 137 GPa. Each 1% of volume changes a by 0.37%, b by 0.31% and c by 0.33%.", "The r²SCAN gap changes by +18 meV when squeezed and by −19 meV when stretched, so dE/d ln V is −0.91 eV and dE/dP is 6.6 meV per GPa.", "The gap stays direct, so the least direct gap has nearly the same slope.", "A slope of under 1 eV in the volume is within the method's error, so even its sign is unsure."]}, "run_times": {"this_property": ["r²SCAN relaxation in a fixed cell, 6 runs (68 atoms, 48 k-points): from 34 s (2 steps) to 66 s (5 steps) on 16 vCPUs (AMD EPYC), summing to 4.9 min.", "r²SCAN single point with band energies, 3 runs (68 atoms, 12 k-points, bands at 34 k-points): 30 to 47 s each on 16 vCPUs (AMD EPYC), summing to 1.8 min.", "Together these used 1.8 vCPU-hours."]}}